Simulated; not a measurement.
{"formula": "BaZn2Sb2", "space_group": "Pnma", "property": "band gap under pressure", "method": {"name": "r²SCAN+rVV10, from cells of slightly less and more volume with the shape and atoms relaxed, at 0 K", "program": "dft", "known_error": "In our tests of r²SCAN on nine mostly stiff crystals without moments, the gap's dE/d ln V was on average 1.0 eV from the measured one and its dE/dP 7 meV per GPa, though a soft crystal's error per GPa can be many times that."}, "caution": "Some of these results are doubtful; see the notes after them.", "values": {"gap_slope_with_pressure_meV_per_GPa": null, "gap_slope_with_log_volume_eV": null, "least_direct_gap_slope_with_log_volume_eV": null, "hydrostatic_bulk_modulus_GPa": 47.3}, "structure": {"cell": {"a": 10.523, "b": 4.495, "c": 11.578}, "sites": [["Ba", "4c", 0.2452, 0.25, 0.1775], ["Zn", "4c", 0.0516, 0.25, 0.8801], ["Zn", "4c", 0.0975, 0.25, 0.4513], ["Sb", "4c", 0.3501, 0.25, 0.4628], ["Sb", "4c", 0.476, 0.25, 0.8385]], "relaxed_in": "r²SCAN+rVV10", "starting_structure": "a calculated one from the Materials Project"}, "ground_state": {"method": "r²SCAN+rVV10", "program": "dft", "energy_above_hull_meV_per_atom": 0, "band_gap_eV": 0.06, "band_gap_with_spin_orbit_eV": 0.0, "magnetic_order": "none"}, "notes_on_the_results": {"notes": ["With 1% less and more volume (steps of 0.01 in ln V), and the shape and atoms relaxed, the pressure changes by +0.48 and −0.46 GPa, which is a bulk modulus of 47.3 GPa. Each 1% of volume changes a by 0.48%, b by 0.30% and c by 0.22%.", "The r²SCAN+rVV10 gap changes by +8 meV when squeezed and by +4 meV when stretched. Those make no single slope. The squeezed side alone gives a dE/d ln V of −0.76 eV and the stretched side 0.38, and neither counts as a result.", "The least direct gap changes by +22 meV when squeezed and by −13 meV when stretched. Those make no single slope. The squeezed side alone gives a dE/d ln V of −2.21 eV and the stretched side −1.33, and neither counts as a result.", "Spin–orbit coupling closes the gap in r²SCAN+rVV10, so these values, which leave it out, may be far off.", "The remaining notes are on the crystal's structure and ground state.", "Learned potentials relaxed some other structures of this formula and put them higher, and DFT didn't calculate them, so one may still be lower.", "In r²SCAN+rVV10, a gap as narrow as this crystal's is often half the real one, or less."]}, "run_times": {"this_property": ["r²SCAN+rVV10 relaxation in a fixed cell, 8 runs (20 atoms, 192 k-points): from 21 s (1 step) to 65 s (4 steps) on 16 vCPUs (AMD EPYC), summing to 6.5 min.", "r²SCAN+rVV10 single point with band energies, 3 runs (20 atoms): from 26 s (40 k-points, bands at 79 k-points) to 37 s (84 k-points, bands at 113 k-points) on 16 vCPUs (AMD EPYC), summing to 99 s.", "Together these used 2.2 vCPU-hours."]}}